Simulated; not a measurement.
{"formula": "C24H18N6O2", "space_group": "P-1", "property": "band gap", "method": {"name": "HSE06, without phonons or spin–orbit coupling, but for the values that name the coupling", "program": "dft", "known_error": ""}, "notes": ["Coordinates of k are in the reciprocal axes of the conventional cell."], "structure": {"cell": {"a": 5.425, "b": 6.58, "c": 13.503, "alpha": 81.55, "beta": 80.84, "gamma": 72.37}, "sites": [["C", "2i", 0.0298, 0.1921, 0.0721], ["C", "2i", 0.0606, 0.4631, 0.8162], ["C", "2i", 0.0953, 0.2839, 0.7549], ["C", "2i", 0.1776, 0.3778, 0.1808], ["C", "2i", 0.2075, 0.646, 0.9273], ["C", "2i", 0.2234, 0.2064, 0.1254], ["C", "2i", 0.2226, 0.2059, 0.4438], ["C", "2i", 0.2521, 0.4752, 0.8718], ["C", "2i", 0.301, 0.8546, 0.6679], ["C", "2i", 0.3187, 0.028, 0.391], ["C", "2i", 0.3731, 0.3453, 0.4388], ["C", "2i", 0.4371, 0.005, 0.666], ["H", "2i", 0.0329, 0.2369, 0.488], ["H", "2i", 0.1133, 0.8724, 0.7126], ["H", "2i", 0.2073, 0.9163, 0.3913], ["H", "2i", 0.3241, 0.3905, 0.2235], ["H", "2i", 0.306, 0.4836, 0.4815], ["H", "2i", 0.3522, 0.6567, 0.9713], ["H", "2i", 0.4073, 0.0811, 0.1222], ["H", "2i", 0.4354, 0.3488, 0.8733], ["H", "2i", 0.4847, 0.2547, 0.7276], ["O", "2i", 0.0922, 0.7657, 0.2641], ["N", "2i", 0.0936, 0.0114, 0.0187], ["N", "2i", 0.348, 0.1814, 0.7222], ["N", "2i", 0.3942, 0.6834, 0.6163]], "relaxed_in": "r²SCAN+rVV10", "starting_structure": "a measured one from the Crystallography Open Database"}, "values": {"band_gap_eV": 2.47, "gap_type": "indirect", "valence_top_at": "zone-boundary point k = (0, 0.5, 0.5)", "conduction_bottom_at": "zone-boundary point k = (0.5, 0, 0.5)", "least_direct_gap_eV": 2.61, "least_direct_gap_at": "zone-boundary point k = (0.5, 0, 0)", "band_gap_with_spin_orbit_eV": 2.47}, "ground_state": {"method": "r²SCAN+rVV10", "program": "dft", "energy_above_hull_meV_per_atom": 236, "band_gap_eV": 1.75, "magnetic_order": "none"}, "notes_on_the_results": {"notes": ["Spin–orbit coupling doesn't change the gap in r²SCAN on this structure, and so is taken not to change HSE06's.", "The remaining notes are on the crystal's structure and ground state.", "Its volume ends 6% smaller than in the measured structure from which it began. The calculation leaves out thermal and zero-point expansion."]}, "run_times": {"this_property": ["HSE06 single point with band energies (50 atoms, 30 k-points, bands at 7 k-points): 36 s on 32 vCPUs (Intel Xeon).", "r²SCAN single point, 2 runs (50 atoms): 9 s (24 k-points) and 13 s (96 k-points) on 16 vCPUs.", "r²SCAN single point with band energies, 3 runs (50 atoms, 24 k-points): from 11 s (bands at 45 k-points) to 24 s (bands at 108 k-points) on 16 vCPUs (Intel Xeon), summing to 53 s.", "r²SCAN+SOC single point with band energies (50 atoms, 24 k-points, with a search for the band edges over many further k-points): 20 s on 16 vCPUs (AMD EPYC).", "Together these used 45 vCPU-minutes.", "Of these, the runs added for a study of the band edges with spin–orbit coupling (methods run: r²SCAN, r²SCAN+SOC) used 25 vCPU-minutes.", "A calculation may also rest on runs that weren't added for it."]}}